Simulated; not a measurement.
{"formula": "YbAl2", "space_group": "Fd-3m", "property": "relaxed structure and ground state", "method": {"name": "optB86b-vdW", "program": "VASP 6.6.1", "in_general": "The crystal is relaxed with density functional theory in VASP, a plane-wave PAW code, using optB86b-vdW, a nonlocal van der Waals functional, with spin. DFT starts from a learned potential's guess (PET-MAD or PET-OMat) where that lies near the starting structure, and from the starting structure too where the guess goes far. A few collinear magnetic orders are tried wherever a moment survives, and the relaxation keeps the starting symmetry unless such an order lowers it. All this is at 0 K, for perfectly ordered crystals, without zero-point energy, spin–orbit coupling or a Hubbard U. VASP gives the energies, forces and stresses, and our own optimiser moves the atoms and the cell, with the stress corrected for the finite cutoff."}, "notes": ["Yb's 4f electrons are in the valence. Functionals often place such levels poorly, and we haven't tested optB86b-vdW on them."], "structure": {"origin_choice": 2, "cell": {"a": 7.821}, "sites": [["Yb", "8a", 0.125, 0.125, 0.125], ["Al", "16d", 0.5, 0.5, 0.5]], "relaxed_in": "optB86b-vdW", "starting_structure": "a calculated one from the Materials Project", "before_relaxation": {"space_group": "Fd-3m", "origin_choice": 2, "cell": {"a": 7.973}, "sites": [["Yb", "8a", 0.125, 0.125, 0.125], ["Al", "16d", 0.5, 0.5, 0.5]]}}, "values": {"volume_Å3_per_atom": 19.93, "density_g_per_cm3": 6.3, "formation_energy_eV_per_atom": -0.451, "band_gap_eV": 0.0, "magnetic_order": "none"}, "notes_on_the_results": {"notes": ["Relaxed YbAl₂: space group Fd-3m, 6 atoms in the primitive cell, 19.93 Å³ per atom, 6.30 g/cm³", "Neighbours: Yb has 12 Al at 3.24 Å and 4 Yb at 3.39 Å. Al has 6 Al at 2.77 Å and 6 Yb at 3.24 Å [icosahedron].", "Formation energy: −0.451 eV per atom, from fcc Yb (space group Fm-3m) and fcc Al (space group Fm-3m).", "Magnetism: no moments. No lower state came from starting with parallel spins.", "Band gap (optB86b-vdW): none, so it is a metal. The density of states at the Fermi level, averaged over about 0.1 eV, is 0.90 per eV per atom."]}, "run_times": {"this_calculation": ["VASP, optB86b-vdW single point, 4 runs (6 atoms): from 23 s (6×6×6 k-mesh, light settings) to 84 s (4×4×4 k-mesh, spin-polarised, light settings) on 16 vCPUs (AMD EPYC), summing to 3.8 min.", "The learned potential PET-OMat, finite-difference Hessian to precondition DFT's relaxation (6 atoms): 9 s on 4 vCPUs (AMD EPYC).", "VASP, optB86b-vdW relaxation (6 atoms, 6×6×6 k-mesh, 4 steps): 3.3 min on 16 vCPUs (AMD EPYC).", "VASP, optB86b-vdW single point with band energies (6 atoms, 7×7×7 k-mesh, bands at 45 k-points): 52 s on 16 vCPUs (AMD EPYC).", "Together these used 2.1 vCPU-hours."]}}